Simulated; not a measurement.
{"property": "capture of carriers at a defect's level", "host": "crystalline InGaZnO₄, with Ga and Zn ordered in rows", "formula": "InGaZnO4", "space_group": "P2/m", "defect": "Hf on a site of In next to a vacancy of Ga", "symbol": "Hf_In–v_Ga", "level": "(+3/+2)", "lies_on": "site 1 of In's 2 kinds (6 O at a mean 2.19 Å in the crystal)", "series": ["Capture at the levels of Hf_In–v_Ga in crystalline InGaZnO₄, with Ga and Zn ordered in rows", "Capture at the (+3/+2) level of Hf_In in crystalline InGaZnO₄, with Ga and Zn ordered in rows, alone and with a neighbouring defect", "Capture at the (+3/+2) level of v_Ga in crystalline InGaZnO₄, with Ga and Zn ordered in rows, alone and with a neighbouring defect"], "method": "Every value is calculated by DFT, and not measured, in our plane-wave PAW DFT code. Each is under its method's name: the screened hybrid HSE06; DD-r²SCAN, which is r²SCAN with a share of 1/ε∞ = 0.247 of unscreened exact exchange; the middle-range hybrid HISS; or plain r²SCAN, whose gap is too narrow. The cell has 168 sites, on r²SCAN's lattice, with one mean-value k-point and smooth cutoffs centred on 510 eV (HSE06 and HISS) and 540 eV (DD-r²SCAN and r²SCAN). Each charge's start came from a search of many sites, shapes and spins in r²SCAN and HSE06, on an earlier build. HSE06 relaxed those starts. To find two states that a downhill path joins, one charge's structure is then given the other charge and relaxed. Each method relaxed both states at those spins, and followed each along the line through the minima, with closed shells kept unpolarised. Lower electronic states were searched for at both minima's structures, and not at the other points. The points take a looser SCF tolerance than the default, which moved a test's energy by under 0.2 meV. Where the carrier leaves its orbital on the defect, the difference of the two curves is extended as a straight line. Levels have Kumagai and Oba's correction (Phys. Rev. B 89, 195205), and count from that method's own band edges. The ions beyond the cell are added, as a second vibration that a point charge displaces, to the relaxation energies, Huang–Rhys factors, light, barriers and cross-sections. Cross-sections follow Alkauskas, Yan and Van de Walle (Phys. Rev. B 90, 075202), on each method's anharmonic curves. All take HSE06's electron–phonon coupling with the bands within 26 meV of the edge, uncorrected for the cell's charge, and a point charge's Sommerfeld factor at HSE06's harmonic mean mass. That analysis is by our own code. There is no spin–orbit coupling, dispersion term, vibrational entropy or narrowing of the gap by vibrations.", "lab_check": {"result": "This kind missed most of the marks that were set before it was compared with measurements. Only its levels passed. The figures are HSE06's, mostly for Si, Ge and GaN, and no gate oxide or silicon nitride was checked.", "levels": "Passed in HSE06 and DD-r²SCAN, and missed in the other two. 55 of 57 were found, and missed by 0.13 eV on average (10% of the gap), and by up to 0.67. DD-r²SCAN's missed by 0.13, HISS's by 0.18 and r²SCAN's by 0.28. Differences within a host missed by 0.14 eV, which is 90% of their mean size, though those over 0.2 eV had the right sign in 93% of pairs. The only three in oxides (Ga₂O₃ and ZnO) were all about 0.4 eV too shallow (34 to 71% of their depth). HSE06's gaps of GaN and AlN are 8% too narrow, and the other hybrids' 5 to 16% too wide. Oxides' gaps may be further off.", "relaxation_energies": "Missed. 20 were too large by 0.17 eV on average (53% of the measured mean), as an offset and not a factor, and the other hybrids' were larger still. In GaN about 0.07 eV of that comes from how the measured ones are defined. Changes within a host were good to 28%, and those over 0.1 eV had the right sign in 96% of pairs. Ten phonon energies were 37% too low, largely as they leave out the ions beyond the cell.", "light": "Missed. All 16 energies were too low, by 0.45 eV on average (17%; DD-r²SCAN's missed by 12% and HISS's by 11%) and by up to 1.3 in ZnO, though changes over 0.2 eV within a host all had the right sign. Ten widths in GaN were within 11% on average, but their order was unreliable.", "cross_sections": "Missed badly. 30 of 44 got a value. The 16 that release under three times their relaxation energy were off by a median factor of 10, and by up to 10⁵. The other 14 were off by a median factor of about 6,000, and by up to 10¹⁰ or more, nearly all too low, as were all 7 at attractive centres.", "barriers": "Missed. The cross-sections' own had a value for only 11, which missed by 0.02 eV on average, or as much as their size. Of the 16 classical barriers on the curves, 8 were under 0.1 eV, and the rest were 0.12 to 2.3 eV. So a high barrier or a small cross-section here doesn't show that the real capture is slow."}, "known_error": "A random sample, of 69 levels of 25 defects, was repeated in HSE06 in a cell about twice as large, at one k-point. In gaps over 2 eV the levels moved by 0.3% of the gap on average, the relaxation energies by 1.5% of their mean and the barriers by 5% of theirs. In narrower gaps those were 1.3%, 7% and 27%, the last mostly in a few cases. Cross-sections typically moved under twofold, but at worst by over 10⁵ (in Ge). By the later, fuller set of those repeats, about one in nine distances between the minima, and one in seven Huang–Rhys factors, moved by 10% or more. Searching 26 crossings in all coordinates changed their barriers by about 20% of their mean, and lowered 5 by over 0.1 eV. In a small cell, VASP's HSE06 repeated 172 sums of the two relaxation energies to 0.3% of their mean in the wider gaps, and to 0.5% in the narrower. In one more it ended in another electronic state, and was 55% higher. A barrier that rests on an extended curve is rough. Searching 61 defects again, with three times the random moves, found a lower state at 7 of their 183 stable charges (4%).", "definitions": "Q is the mass-weighted distance along the straight line from the higher charge's minimum (x = 0) to the lower's (x = 1). A charge's relaxation energy is its energy at the other's structure above its own minimum. Its phonon energy is from the cell's curvature along Q about that minimum, and its Huang–Rhys factor counts the phonons in its relaxation. A barrier on the curves is the least classical energy at which the two states meet, with the carrier at its band's edge. Tunnelling or a crossing off the line can make a real activation energy far lower, and a repulsive centre's field adds to it. Marcus's is (released − λ)²/4λ, for the mean relaxation energy λ, where the two are within twofold. A capture is inverted if it releases more than the final charge's relaxation energy. Light's energies are vertical ones, between the level and that band's edge. They're given where they lie in the gap and both charges keep the carrier on the defect, and don't show that it glows. A width is at half height, for a Gaussian. It takes one vibration along the line for all those in the cell, and so is narrower than they would give wherever soft and stiff ones both take part. A cross-section is for direct capture by many phonons alone, into one final structure, and is the coefficient over √(3kT/m), with the density-of-states mass. It leaves out capture through excited or hydrogen-like states, other vibrations, Auger capture and light, so a real one can be far larger. The carrier is taken to be in its band, though many oxides trap holes by themselves. A host's atom between the sites, with an empty site beside it, has sometimes just swung aside by about 1 Å, with its bonds whole. A small v is a vacancy.", "notes_with_values_in_HSE06_unless_they_name_another_method": ["Some of these results are doubtful; see the notes after them."], "band_gap_eV": {"HSE06": 3.02, "DD-r²SCAN": 4.08, "HISS": 4.04, "r²SCAN": 1.79}, "level_above_valence_band_eV": {"HSE06": 0.48, "DD-r²SCAN": 1.15, "HISS": 1.04, "r²SCAN": -0.21}, "distance_between_the_minima_u½Å": {"HSE06": 3.54, "DD-r²SCAN": 3.75, "HISS": 3.84, "r²SCAN": 4.93}, "longest_move_of_an_atom_Å": {"HSE06": 0.26, "DD-r²SCAN": 0.27, "HISS": 0.28, "r²SCAN": 0.82}, "part_of_each_relaxation_energy_from_ions_beyond_the_cell_eV": 0.26, "states": [{"charge": 3, "net_spin_μB": 3, "structure_in_HSE06": "One Hf lies 0.45 Å from a 6-fold site of In, with 7 O at 2.05 to 2.29 Å. A 5-fold site of Ga is empty, 4.07 Å from the Hf. Of the host's other atoms, these have drawn together: O–O from 2.91 to 1.30 Å.", "relaxation_energy_eV": {"HSE06": 0.86, "DD-r²SCAN": 1.08, "HISS": 1.2, "r²SCAN": 0.58}, "phonon_energy_meV": {"HSE06": 22, "DD-r²SCAN": 23, "HISS": 24, "r²SCAN": 19}, "Huang_Rhys_factor": {"HSE06": 31.0, "DD-r²SCAN": 39.0, "HISS": 43.0, "r²SCAN": 21.0}}, {"charge": 2, "net_spin_μB": 2, "structure_in_HSE06": "One Hf lies 0.44 Å from a 6-fold site of In, with 7 O at 2.05 to 2.30 Å. A 5-fold site of Ga is empty, 4.07 Å from the Hf. Of the host's other atoms, these have drawn together: O–O from 2.91 to 1.30 Å.", "relaxation_energy_eV": {"HSE06": 1.18, "DD-r²SCAN": 1.38, "HISS": 1.46, "r²SCAN": 0.4}, "phonon_energy_meV": {"HSE06": 29, "DD-r²SCAN": 30, "HISS": 31, "r²SCAN": 18}, "Huang_Rhys_factor": {"HSE06": 35.0, "DD-r²SCAN": 41.0, "HISS": 43.0, "r²SCAN": 11.0}}], "electron_capture": {"reaction": "Hf_In–v_Ga(+3) + e⁻ → Hf_In–v_Ga(+2)", "centre": "attractive", "energy_released_eV": {"HSE06": 2.54, "DD-r²SCAN": 2.94, "HISS": 3.0, "r²SCAN": 2.0}, "barrier_rests_on_an_extended_curve_in": "HSE06, DD-r²SCAN, HISS and r²SCAN", "Marcus's_barrier_eV": {"HSE06": 0.57, "DD-r²SCAN": 0.6, "HISS": 0.52, "r²SCAN": 1.17}, "emitted_light_eV": {"HSE06": 1.36, "DD-r²SCAN": 1.56, "HISS": 1.54, "r²SCAN": 1.6}, "its_width_at_0_K_eV": {"DD-r²SCAN": 0.49, "HISS": 0.5}, "absorbed_light_that_frees_the_carrier_eV": {"DD-r²SCAN": 4.01}, "doubts_on_the_cross_section": "An attractive centre often captures much faster through its hydrogen-like states.", "direct_multiphonon_cross_section_at_300_K_cm²": {"HSE06": 4e-18, "DD-r²SCAN": 1.5e-19, "HISS": 1.5e-19}, "its_range_among_the_hybrids_in_decades": 1.4, "in_HSE06": {"coupling_eV_per_u½Å": 0.012, "coupling_taken_at": "Hf_In–v_Ga(+2)", "Sommerfeld_factor_at_300_K": 21.0, "coefficient_at_300_K_cm³_per_s": 9.2e-11, "cross_section_cm²": {"150 K": 3.3e-19, "450 K": 2.5e-17}, "its_activation_energy_near_300_K_eV": 0.12}}, "hole_capture": {"reaction": "Hf_In–v_Ga(+2) + h⁺ → Hf_In–v_Ga(+3)", "centre": "repulsive", "energy_released_eV": {"HSE06": 0.48, "DD-r²SCAN": 1.15, "HISS": 1.04, "r²SCAN": -0.21}, "barrier_rests_on_an_extended_curve_in": "DD-r²SCAN and r²SCAN", "barrier_on_the_curves_eV": {"HSE06": 0.06, "DD-r²SCAN": 0.0, "HISS": 0.01}, "Marcus's_barrier_eV": {"HSE06": 0.07, "DD-r²SCAN": 0.0, "HISS": 0.02, "r²SCAN": 0.25}, "emitted_light_eV": {"DD-r²SCAN": 0.07}, "absorbed_light_that_frees_the_carrier_eV": {"HSE06": 1.66, "DD-r²SCAN": 2.52, "HISS": 2.5, "r²SCAN": 0.19}, "no_cross_section": "No usable electron–phonon coupling was obtained."}, "agreement_between_methods": {"the_level_lies": {"in the gap's lower half": "HSE06, DD-r²SCAN and HISS", "outside the gap": "r²SCAN"}, "the_lower_barrier_on_the_curves_is": {"the hole's": "HSE06, DD-r²SCAN, HISS and r²SCAN"}, "the_electron's_capture_is": {"inverted": "HSE06, DD-r²SCAN, HISS and r²SCAN"}, "the_hole's_capture_is": {"not inverted": "HSE06, HISS and r²SCAN", "inverted": "DD-r²SCAN"}, "range_of_λ_among_the_hybrids_as_percent_of_its_mean": 26}, "atoms_in_HSE06": {"orbital_that_takes_the_carrier": "By Löwdin's projections at x = 0.5 and one k-point, which can make like atoms differ, it has 66% on O7 (mostly p) and 8% on O12 (mostly p), and 3% on the half of the atoms that is furthest from the defect.", "bonds_and_near_distances_that_change_most_Å_from_+3_to_+2": ["O7–Zn1 2.469 → 2.037", "Zn1–O14 1.972 → 2.143", "O7–O2 3.105 → 3.262", "Ga1–O12 2.128 → 2.232", "Zn2–O13 2.299 → 2.397", "Zn2–O7 1.973 → 1.882", "Ga1–O7 1.874 → 1.789", "O1–O7 3.035 → 3.114", "O10–O2 3.990 → 4.064"], "shortest_distances_between_a_vacancy's_neighbours_Å": ["O–O 1.30 → 1.30 (2.91 in the perfect crystal)", "O–O 3.01 → 2.99 (3.22 in the perfect crystal)", "O–O 3.03 → 3.01 (2.72 in the perfect crystal)", "O–O 3.03 → 3.07 (2.61 in the perfect crystal)", "O–O 3.05 → 3.07 (2.72 in the perfect crystal)", "O–O 3.03 → 3.11 (3.22 in the perfect crystal)"], "columns": "atom | place at x = 0, in Å from the defect's middle | move to x = 1, in Å | moments at x = 0 and 1, in μB | Bader charges likewise", "nearest_atoms": ["Hf1 | 0.92 0.53 1.74 | -0.01 0.00 0.00 | 0.00 0.00 | 2.76 2.75", "O1 | 0.22 0.12 -1.29 | -0.01 -0.05 0.01 | 0.45 0.46 | -0.36 -0.35", "O2 | -0.26 -0.13 -0.11 | 0.00 -0.03 0.02 | 0.47 0.45 | -0.42 -0.43", "O3 | 2.58 1.50 2.43 | 0.00 0.00 0.00 | 0.00 0.00 | -1.35 -1.35", "O4 | 0.64 -1.46 2.23 | 0.00 0.00 0.00 | 0.01 0.01 | -1.32 -1.32", "O5 | -0.94 1.30 2.22 | -0.01 -0.01 -0.01 | 0.01 0.01 | -1.32 -1.32", "O6 | -0.88 -2.63 -1.84 | 0.00 -0.02 -0.04 | 0.80 0.79 | -0.77 -0.78", "O7 | -2.73 0.58 -1.87 | -0.04 0.00 -0.18 | 0.79 0.00 | -0.78 -1.30", "O8 | 2.38 -0.42 0.46 | 0.00 0.00 0.00 | 0.00 0.00 | -1.33 -1.33", "O9 | 0.83 2.27 0.43 | 0.00 -0.01 -0.01 | 0.01 0.01 | -1.33 -1.33", "O10 | -0.91 -0.51 -4.03 | 0.05 -0.02 -0.07 | 0.02 0.01 | -1.28 -1.30", "O11 | 0.86 0.50 4.03 | -0.01 0.01 0.00 | 0.00 0.00 | -1.35 -1.35", "Zn1 | -2.59 0.36 -4.32 | 0.01 0.02 0.26 | 0.02 0.00 | 1.36 1.38", "Zn2 | -4.31 -0.59 -1.68 | 0.07 0.05 0.00 | 0.02 0.00 | 1.38 1.36", "Ga1 | -2.61 2.44 -1.71 | -0.01 -0.11 -0.04 | 0.01 0.00 | 2.00 1.98", "O12 | -2.55 2.29 -3.83 | 0.01 0.12 -0.14 | 0.05 0.00 | -1.31 -1.34", "O13 | -4.31 -0.60 -3.98 | -0.06 -0.04 -0.09 | 0.01 0.00 | -1.33 -1.34", "O14 | -2.64 0.38 -6.30 | 0.00 0.00 0.09 | 0.00 0.00 | -1.30 -1.29"]}, "curves_in_HSE06": {"columns": "x | Q in u½Å | the cell's energy in eV above its own minimum, of Hf_In–v_Ga(+3) | of Hf_In–v_Ga(+2). Brackets mark a point that the curve leaves out, as one charge's electrons are changing their state there or before it, and a dash one that wasn't obtained.", "points": ["-1.73 | -6.11 | 2.620 | –", "-1.30 | -4.59 | 1.416 | –", "-0.87 | -3.09 | 0.616 | –", "-0.45 | -1.59 | 0.156 | (1.169)", "0.00 | 0.00 | 0.000 | (0.916)", "0.25 | 0.88 | 0.044 | 0.580", "0.50 | 1.77 | 0.169 | 0.275", "0.75 | 2.65 | 0.360 | 0.074", "1.00 | 3.54 | 0.598 | 0.000", "1.35 | 4.78 | (1.033) | 0.181", "1.62 | 5.74 | (1.589) | 0.648", "1.87 | 6.63 | – | 1.459", "2.10 | 7.44 | – | 2.672"]}, "host_crystal": {"primitive_cell_Å": ["6.6346 0.0248 0.0275", "-1.6479 2.8543 0.0000", "1.6985 0.9806 8.6074"], "supercell_matrix": [[-2, -3, 1], [0, 3, -1], [-1, -3, -1]], "nearest_image_Å": 13.2, "means_over_directions_in_r²SCAN": {"optical_permittivity": 4.05, "static_permittivity": 11.9, "mean_longitudinal_optical_phonon_meV": 70}, "masses_of_one_band_and_valley_in_HSE06": {"electron": {"density_of_states": 0.25, "harmonic_mean": 0.25}, "hole": {"density_of_states": 2.1, "harmonic_mean": 1.7}}}, "notes_on_the_results": {"notes_with_values_in_HSE06_unless_they_name_another_method": ["The search for starts, in HSE06 or r²SCAN, met a state a little under its own lowest Hf_In–v_Ga(+3), at this charge or another, in which the host had rearranged further or another defect had formed. That state wasn't taken as a start.", "In the search for starts Hf_In–v_Ga(+3) had another spin within 0.1 eV, so its spin is undecided.", "In r²SCAN the search's lowest Hf_In–v_Ga(+3) had a net spin of 1 μB, but that method's values here are at HSE06's spin.", "The search for starts, in HSE06 or r²SCAN, met a state well under its own lowest Hf_In–v_Ga(+2), at this charge or another, in which the host had rearranged further or another defect had formed. That state wasn't taken as a start.", "In HSE06 and r²SCAN the carrier changes its orbital on the defect between the minima. The curves keep to one orbital, so barriers beyond that change are less sure.", "In DD-r²SCAN and HISS the charge correction of Hf_In–v_Ga(+2) is large or fits poorly, so the level is less sure.", "In r²SCAN an atom ended over 0.25 Å from its start, so the values are for another structure than HSE06's.", "In r²SCAN the level lies outside the gap, so one of the two charges would give up its carrier to a band.", "In r²SCAN an atom moves by over 0.6 Å, so one straight vibration describes the change only roughly."]}, "run_times": ["HSE06 relaxation and search for lower electronic states in our DFT code, 3 runs (167 atoms): 44 to 71 s each on one H100.", "HSE06 in our DFT code: both charges' relaxations, the points of both curves, and the searches for lower electronic states (167 atoms): 390 s on one H100.", "HSE06 relaxation of the perfect supercell, and band edges in the primitive cell, in our DFT code (168 atoms): 20 s on one H200.", "HSE06 electron–phonon couplings with the band edges in our DFT code (167 atoms): 277 s on one H100.", "DD-r²SCAN in our DFT code: both charges' relaxations, the points of both curves, and the searches for lower electronic states (167 atoms): 530 s on one H100.", "DD-r²SCAN relaxation of the perfect supercell, and band edges in the primitive cell, in our DFT code (168 atoms): 27 s on one H200.", "HISS in our DFT code: both charges' relaxations, the points of both curves, and the searches for lower electronic states (167 atoms): 496 s on one H100.", "HISS relaxation of the perfect supercell, and band edges in the primitive cell, in our DFT code (168 atoms): 41 s on one H200.", "r²SCAN in our DFT code: both charges' relaxations, the points of both curves, and the searches for lower electronic states (167 atoms): 2,481 s on 32 vCPUs (AMD EPYC 9755).", "r²SCAN relaxation of the perfect supercell, and band edges in the primitive cell, in our DFT code (168 atoms): 18 s on 32 vCPUs (AMD EPYC)."]}